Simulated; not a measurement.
{"formula": "Na2LiGaP2", "space_group": "Cmce", "property": "refractive index and optical absorption", "method": {"name": "r²SCAN by independent particles, moved to HSE06's gap, without excitons, local fields, phonons or spin–orbit coupling", "program": "dft", "known_error": "In our tests on 54 crystals with direct gaps over 1.2 eV, it missed the refractive index measured below the gap by 3% on average, while Abbe numbers were about a quarter too high, and absorption near the edge was often only half the measured."}, "notes": ["The onsets share the error of HSE06's gap. In our tests on 150 semiconductors to which it gave 1 to 4 eV, HSE06 missed the measured gap by 0.3 eV on average, and was up to about 1 eV too narrow in ionic ones.", "The remaining notes are on the crystal's structure and ground state.", "The gap in r²SCAN is typically 20 to 30% too narrow, by our tests."], "structure": {"cell": {"a": 11.641, "b": 13.576, "c": 5.727}, "sites": [["Na", "8e", 0.25, 0.1792, 0.25], ["Na", "8f", 0, 0.177, 0.7174], ["Li", "8d", 0.381, 0, 0], ["Ga", "8d", 0.132, 0, 0], ["P", "8e", 0.25, 0.3959, 0.25], ["P", "8f", 0, 0.1041, 0.2145]], "relaxed_in": "r²SCAN", "starting_structure": "a calculated one from the Open Quantum Materials Database"}, "values": {"refractive_index_at_long_wavelengths": 2.7, "electronic_permittivity": 7.28, "refractive_index_at_589_nm": 3.04, "refractive_index_at_589_nm_by_polarisation": {"along a": 3.17, "along b": 2.9, "along c": 3.05}, "birefringence_at_long_wavelengths": 0.155, "birefringence_at_589_nm": 0.266, "abbe_number": null, "onset_of_direct_absorption_at_1_per_μm_eV": 2.27, "onset_above_band_gap_eV": 0.05, "onset_of_direct_absorption_at_10_per_μm_eV": 2.94, "direct_absorption_at_589_nm_per_μm": 0, "efficiency_of_an_ideal_solar_cell_0.5_μm_thick_by_direct_absorption_percent": 15.7}, "ground_state": {"method": "r²SCAN", "program": "dft", "energy_above_hull_meV_per_atom": 0, "magnetic_order": "none"}, "notes_on_the_results": {"notes": ["Every transition is moved up by 0.25 eV, which makes the least direct gap 2.22 eV, as in HSE06. That is also its band gap.", "The transition across r²SCAN's least direct gap, at Γ, is allowed: its Kane energy 2|p|²/m is 2.14 eV, as a mean over polarisations (0.00 along a, 0.00 along b and 6.4 along c). Another strong transition lies only 0.10 eV higher, and isn't counted.", "Some polarisation reaches 1 per μm at 2.22 eV, and at 2.56 eV all of them do, a spread of 0.33 eV. By axis, it is first reached at 2.32 eV along a, 2.56 eV along b and 2.22 eV along c.", "Up to 9 eV, the mean ε₂, smoothed by 0.1 eV, has a peak of 15 at 4.5 eV.", "The mean index rises by 0.3729 from 656 to 486 nm, for an Abbe number of 5.5, which doesn't count, since the crystal absorbs at or near those wavelengths.", "Sunlight (AM1.5G) offers 10.3 mA/cm² above the band gap of 2.22 eV, of which a film 500 nm thick on a mirror, with no reflection at its front, absorbs 8.9. With only the radiative loss of a perfect absorber with that gap, a film's efficiency would be 15.7%."]}, "run_times": {"this_property": ["HSE06 single point with band energies (24 atoms, 36 k-points, bands at 5 k-points): 40 s on 16 vCPUs (Intel Xeon).", "r²SCAN single point with independent-particle optics (24 atoms, 48 k-points, 12-point k-mesh for the optics, 177 bands, k·p interpolation between the k-points): 1.9 min on 4 vCPUs (Intel Xeon).", "r²SCAN single point with independent-particle optics (24 atoms, 48 k-points, 1 k-point for the optics, 38 empty bands): 46 s on 4 vCPUs (Intel Xeon).", "Together these used 21 vCPU-minutes."]}}